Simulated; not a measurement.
{"formula": "TlPuTeO6", "space_group": "Ima2", "property": "orbital make-up of the electronic states", "method": {"name": "r²SCAN+U (U = 1 eV on Pu), with Löwdin's projections of the states", "program": "dft", "known_error": "We haven't tested it with a U on an f shell, and without a U another choice of orbitals often changes a share by 10 to 60% of itself, and typically moves a centre by 0.1 eV, or by 0.3 for an early metal's d and 0.7 for a metal's p."}, "notes": ["The DFT code projects the states on free atoms' orbitals, made orthogonal by Löwdin's method, and our own script averages over energy, so counts and shares are approximate.", "A shell's centre is the mean energy of the middle 80% of its filled states, over all its element's atoms, and its marks are the means around their 10% and 90% points. Its count includes its share of the bonds, so a formally empty shell has one too.", "What a shell has below the lowest energy that is counted, as in the 2s bands of N, O and F, is left out, so its count can be short.", "Energies are from the valence-band top, and states are counted down to −12 eV, or −17 for Tl 6s and Te 5s. A shell may have gaps between its marks, so its centre is a mean and needn't be a level. Weight in a distant band can pull a mark far out, and the centre too.", "The U lowers the filled states of the shell that it acts on and raises the empty ones, so these figures depend on its size.", "In reality the 5f states of Pu are much changed by spin–orbit coupling and by correlation, which are left out, so their figures are only a rough guide.", "The shares of the highest filled and the lowest empty state are means over any states that are degenerate with them. Those within 0.3 eV can differ, since a flatter band nearby can outweigh that state.", "The rest of the states lies in shells that aren't named, such as most elements' outer s, or in no orbital, as between the atoms. Most metals' empty p shells aren't projected on, so their neighbours' counts and shares take in part of that weight.", "The d shell of Pu is wide enough to take in part of the neighbours' states, so its weight in the filled states can be too high.", "These states are calculated without spin–orbit coupling, which would split Te 5p and Tl 6p.", "The remaining notes are on the crystal's structure and ground state.", "r²SCAN+U can choose the wrong magnetic order, or give one to a crystal that really has none."], "caution": "The crystal's structure or ground state is in some doubt; see the notes after the results.", "values": {"filled_shells": {"Tl 6s": {"electrons_per_atom": 1.9, "centre_eV": -2.88, "lower_mark_eV": -4.4, "upper_mark_eV": -1.1}, "Tl 6p": {"electrons_per_atom": 0.4, "centre_eV": -2.56, "lower_mark_eV": -4.4, "upper_mark_eV": -1.0}, "Pu 6d": {"electrons_per_atom": 1.6, "centre_eV": -3.38, "lower_mark_eV": -5.7, "upper_mark_eV": -1.6}, "Pu 5f": {"electrons_per_atom": 4.6, "centre_eV": -1.75, "lower_mark_eV": -3.2, "upper_mark_eV": -0.3}, "Te 5s": {"electrons_per_atom": 0.7, "centre_eV": -9.67, "lower_mark_eV": -12.6, "upper_mark_eV": -6.8}, "Te 5p": {"electrons_per_atom": 1.2, "centre_eV": -5.58, "lower_mark_eV": -7.7, "upper_mark_eV": -3.5}, "O 2p": {"electrons_per_atom": 4.8, "centre_eV": -2.43, "lower_mark_eV": -5.5, "upper_mark_eV": -0.7}}, "shares_within_0.3_eV_of_the_valence_band_top_percent": {"O 2p": 67, "Pu 5f": 28, "Tl 6s": 1, "the rest": 2}, "shares_within_0.3_eV_of_the_conduction_band_bottom_percent": {"Pu 5f": 83, "O 2p": 10, "Te 5s": 2, "the rest": 4}, "shares_of_the_highest_filled_state_percent": {"O 2p": 74, "Pu 5f": 24, "the rest": 2}, "shares_of_the_lowest_empty_state_percent": {"Pu 5f": 75, "O 2p": 13, "Te 5s": 6, "the rest": 6}}, "structure": {"cell": {"a": 7.384, "b": 10.763, "c": 7.777}, "sites": [["Tl", "4b", 0.25, 0.1581, 0], ["Pu", "4b", 0.25, 0.7477, 0.1429], ["Te", "4a", 0, 0, 0.3909], ["O", "4b", 0.25, 0.06, 0.3827], ["O", "4b", 0.25, 0.683, 0.394], ["O", "8c", 0.0429, 0.6209, 0.0641], ["O", "8c", 0.0444, 0.6187, 0.7117]], "relaxed_in": "r²SCAN+U (U = 1 eV on Pu)", "starting_structure": "a calculated one from the Alexandria database"}, "ground_state": {"method": "r²SCAN+U", "program": "dft", "energy_above_hull_meV_per_atom": 96, "magnetic_order": "antiferromagnetic"}, "notes_on_the_results": {"notes": ["The remaining notes are on the crystal's structure and ground state.", "The crystal's relaxation began in space group Imma with 18 atoms in the primitive cell, and didn't keep that symmetry.", "The ground state's moments on plutonium are the spins alone, without the orbital moments that spin–orbit coupling brings. The real moments on plutonium, and their order, may be quite different, or they may vanish.", "The pattern of the opposed spins is in doubt, since the order that was lowest in rougher runs seems to lack a change of structure by which the ground state gained.", "The electrons with a U may settle in several states, and this is the lowest that a search found in this cell. An order of f orbitals can distort a crystal far more here than it really does."]}, "run_times": {"this_property": ["r²SCAN+U single point with density of states (36 atoms, 48 k-points, 405-point k-mesh for the density of states, spin-polarised): 36 min on 16 vCPUs (Intel Xeon)."]}}